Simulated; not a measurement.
{"material": "amorphous SiO₂/largely crystalline HfO₂ with an oxide layer of 75% Ca and 25% W", "family": "dipole layers between amorphous silica and largely crystalline hafnia", "design": {"dopant": "W", "codopant": "Ca", "share": 75}, "added_cations_1e14_per_cm2": {"Ca": 5.44, "W": 1.81}, "method": "Learned potentials made this structure. NEP89 quenched the two films, and PET-MAD relaxed them, and then, with every mass set to 25 u, melted the middle of the stack at 5000 K, held it at 3200 K for 4.5 ps, cooled it to 1400 K in 9 ps and then to 100 K, and relaxed it. r²SCAN at 500 eV (PAW, Γ point, dipole correction) then relaxed it for up to 12 steps, towards 0.12 eV/Å. Atoms tagged 0 stayed where the potentials put them, and those tagged 2 moved as one body. The undoped stacks' and crystalline oxides' values were calculated beforehand in the DFT code, with the same PAW files. A threshold shift is the vacuum step of a blank, which is the same stack with a layer of HfO₂, less this stack's.", "check_against_measurements": "This method missed its check: for six elements, differences between mean shifts were 0.32 V off, where 0.25 was allowed and predicting no change gives 0.44. That supports a large change's direction, and not its size. The other quantities are unchecked. No measured shift was compared for Ca. No measured shift was compared for W.", "limits": "There is no silicon channel, gate metal or fixed charge, and the layer was put at the interface by hand. The potentials have no explicit long-range electrostatics. PET-MAD's energies favour large dipoles more than r²SCAN's do, so it probably exaggerates differences between layers. The slab's free faces can set its gap. The melt's height is fixed by an assumed volume for each oxide, which the added thickness mostly repeats.", "note": "This is one small glass. Its step scatters from glass to glass by 0.6 to 1.2 V, depending on the layer, so only the mean of many is a prediction. A state's shares are as the DFT code divides it among the atoms, and another division would give other shares.", "zero_of_the_shifts": "The blank only adds HfO₂ to HfO₂, which should shift nothing, yet its vacuum step lies 0.26 ± 0.05 V from that of the stack with no layer, for an unknown cause. So the zero of these shifts is unsure by about that much, and those from the blank were mostly more negative than the measured ones.", "threshold_shift_of_all_cells_V": {"mean": -0.67, "standard_error": 0.084, "cells": 128, "mean_from_the_stack_with_no_layer": -0.406}, "r2SCAN": {"vacuum_step_hafnia_less_silica_eV": -0.086, "slab_gap_eV": 3.295, "highest_filled_state_shares": {"O": 0.95, "Si": 0.01, "Hf": 0.02, "Ca": 0.02, "W": 0.0}, "lowest_empty_state_shares": {"O": 0.42, "Si": 0.01, "Hf": 0.0, "Ca": 0.04, "W": 0.53}, "threshold_shift_V": -0.889, "largest_force_left_eV_per_angstrom": 0.608, "dopants": {"Ca": {"effective_coordination_number": 4.42, "oxygen_bond_angstrom": 2.326, "share_of_its_oxygens_on_Si": 0.48, "share_of_its_oxygens_on_Hf": 0.38}, "W": {"effective_coordination_number": 3.84, "oxygen_bond_angstrom": 1.779, "share_of_its_oxygens_on_Si": 0.12, "share_of_its_oxygens_on_Hf": 0.12}}, "Si_O_Si_bridges": 44, "oxygens_on_one_Si": 8, "O_O_bonds": 0}, "structure_from_the_learned_potentials": {"cell_angstrom": [10.5, 10.5, 29.0], "elements": "O O O O O O Si O Si Si Si O O O O O Si Si Si O O O O O O Si Si Si O O O Si O O O O Si O O O O Si O O O O Si Si O O Si Si O O Si O O O O O Si Si Si Si O O O Si O O O Si O O Hf O O Hf O Hf O O O Hf O Hf O O O O Hf O Hf Hf Hf Hf O O O O O O Hf O O O Hf O Hf O O O O Hf O O Hf Hf O O O Hf O O Hf O Hf O O O Hf Hf O O O Hf Hf O O O O Hf O O O Ca O O W Ca O O Ca Ca O O Ca Ca O O O W O O", "tags": "10111001101101000101001001100010000101111001000010001111001111100101010121112212222122111221211121121122211112112222121221122112211122122111222111111111111111111111", "positions_angstrom": [[7.755, 2.529, 9.779], [5.072, 6.774, 6.347], [5.259, 6.74, 9.95], [7.729, 4.421, 11.423], [0.782, 8.246, 11.856], [7.881, 7.636, 6.01], [1.552, 8.604, 6.352], [6.928, 8.484, 10.905], [4.574, 5.33, 9.486], [4.148, 9.952, 6.185], [0.171, 3.289, 15.763], [1.77, 5.836, 12.371], [2.979, 3.093, 6.254], [3.455, 1.755, 12.49], [3.766, 5.393, 8.077], [9.77, 1.144, 8.441], [4.413, 2.364, 6.486], [7.635, 9.979, 11.238], [8.202, 1.289, 8.845], [5.843, 4.304, 9.422], [1.189, 4.68, 7.836], [5.832, 3.13, 6.178], [1.337, 0.323, 11.839], [2.469, 7.542, 7.217], [9.342, 5.638, 5.288], [0.77, 6.69, 11.439], [2.958, 0.463, 11.716], [9.357, 4.074, 5.735], [6.7, 7.83, 8.201], [0.802, 9.751, 7.216], [1.015, 6.578, 9.842], [0.252, 5.694, 8.697], [4.373, 0.968, 5.637], [9.897, 6.681, 7.696], [2.63, 5.498, 5.754], [7.995, 6.464, 9.885], [3.447, 0.871, 8.639], [1.6, 4.089, 15.522], [0.514, 9.741, 9.706], [5.637, 2.848, 11.538], [9.77, 6.067, 11.851], [7.42, 2.819, 6.457], [1.883, 1.278, 8.455], [3.77, 4.179, 13.094], [0.444, 3.66, 5.647], [4.423, 2.023, 8.074], [1.805, 4.212, 6.379], [0.62, 0.262, 8.455], [6.7, 0.003, 12.398], [3.784, 10.035, 7.777], [9.432, 7.019, 6.156], [6.34, 7.835, 6.624], [3.48, 9.67, 12.652], [9.807, 4.716, 9.614], [6.712, 7.395, 9.717], [4.263, 6.707, 12.629], [8.34, 2.939, 5.049], [7.462, 1.465, 7.391], [3.5, 0.387, 15.252], [3.588, 0.456, 10.221], [4.644, 2.831, 12.824], [8.809, 5.365, 10.698], [3.396, 5.481, 12.205], [3.541, 6.37, 6.802], [8.438, 3.956, 7.133], [7.676, 0.026, 9.693], [2.795, 9.296, 5.479], [6.703, 3.481, 10.535], [5.598, 9.187, 6.059], [9.226, 9.875, 11.676], [0.24, 7.899, 5.613], [0.285, 9.693, 11.297], [7.795, 3.065, 21.933], [5.579, 1.733, 16.731], [2.287, 6.647, 19.794], [9.196, 8.249, 16.285], [7.794, 10.066, 21.933], [3.956, 1.312, 22.43], [1.178, 1.236, 19.895], [1.29, 6.561, 23.525], [7.838, 1.314, 23.89], [10.322, 6.563, 22.131], [10.322, 3.062, 22.133], [7.751, 2.873, 19.769], [2.585, 4.811, 23.901], [1.291, 3.061, 23.525], [1.139, 8.314, 19.977], [9.812, 4.499, 16.604], [9.006, 1.277, 20.294], [7.838, 4.813, 23.888], [6.545, 3.06, 23.52], [3.713, 8.278, 20.312], [9.208, 4.812, 22.417], [2.174, 3.063, 19.846], [4.676, 4.796, 18.438], [7.614, 10.124, 19.778], [0.144, 1.311, 23.946], [1.137, 5.014, 20.048], [0.523, 3.189, 18.633], [5.398, 1.31, 23.951], [3.486, 2.938, 18.282], [0.928, 6.638, 18.0], [1.291, 10.06, 23.526], [0.144, 4.812, 23.947], [2.544, 6.564, 21.944], [6.263, 3.63, 18.65], [10.212, 5.054, 18.506], [8.729, 4.781, 20.124], [4.97, 1.181, 18.555], [10.321, 10.061, 22.134], [8.952, 10.067, 18.28], [3.744, 9.99, 18.342], [5.069, 10.061, 22.138], [6.545, 6.56, 23.519], [2.585, 1.314, 23.902], [5.398, 8.31, 23.951], [5.055, 8.295, 18.724], [9.208, 1.312, 22.418], [3.67, 1.296, 20.296], [2.543, 3.066, 21.942], [7.796, 6.565, 21.932], [7.652, 6.708, 19.887], [3.584, 6.708, 18.195], [2.586, 8.313, 23.899], [3.957, 8.311, 22.428], [9.01, 8.354, 20.232], [10.197, 8.408, 18.443], [5.398, 4.811, 23.95], [7.837, 8.312, 23.887], [8.528, 2.433, 18.004], [2.299, 10.062, 19.76], [10.287, 1.251, 18.289], [0.144, 8.31, 23.947], [5.069, 3.061, 22.138], [6.866, 8.805, 14.625], [6.545, 10.06, 23.52], [9.209, 8.311, 22.417], [0.966, 9.971, 18.091], [6.424, 1.332, 19.991], [6.488, 8.416, 20.155], [5.069, 6.56, 22.136], [3.956, 4.811, 22.429], [2.543, 10.067, 21.943], [3.64, 4.799, 20.247], [5.916, 6.243, 19.138], [7.092, 3.436, 16.48], [4.553, 4.746, 16.473], [1.139, 9.274, 14.694], [2.828, 9.455, 14.467], [5.532, 8.38, 12.746], [8.828, 6.653, 18.287], [5.392, 2.489, 14.175], [9.671, 5.321, 14.214], [6.027, 0.525, 14.89], [7.713, 6.082, 15.075], [3.631, 8.042, 15.149], [2.75, 6.065, 16.139], [3.563, 2.794, 15.857], [0.373, 1.831, 16.44], [6.188, 10.005, 18.285], [3.528, 4.962, 10.646], [7.572, 7.687, 15.845], [9.702, 3.239, 14.46], [6.286, 7.666, 17.061]]}, "structure_after_r2SCAN": {"cell_angstrom": [10.5, 10.5, 29.0], "elements": "O O O O O O Si O Si Si Si O O O O O Si Si Si O O O O O O Si Si Si O O O Si O O O O Si O O O O Si O O O O Si Si O O Si Si O O Si O O O O O Si Si Si Si O O O Si O O O Si O O Hf O O Hf O Hf O O O Hf O Hf O O O O Hf O Hf Hf Hf Hf O O O O O O Hf O O O Hf O Hf O O O O Hf O O Hf Hf O O O Hf O O Hf O Hf O O O Hf Hf O O O Hf Hf O O O O Hf O O O Ca O O W Ca O O Ca Ca O O Ca Ca O O O W O O", "tags": "10111001101101000101001001100010000101111001000010001111001111100101010121112212222122111221211121121122211112112222121221122112211122122111222111111111111111111111", "positions_angstrom": [[7.768, 2.526, 9.768], [5.072, 6.774, 6.347], [5.276, 6.728, 9.919], [7.714, 4.438, 11.386], [0.842, 8.241, 11.853], [7.881, 7.636, 6.01], [1.552, 8.604, 6.352], [6.877, 8.542, 10.884], [4.591, 5.321, 9.478], [4.148, 9.952, 6.185], [1.253, 3.454, 15.84], [1.782, 5.799, 12.372], [2.979, 3.093, 6.254], [3.298, 2.025, 12.335], [3.766, 5.393, 8.077], [9.77, 1.144, 8.441], [4.413, 2.364, 6.486], [7.68, 9.985, 11.211], [8.202, 1.289, 8.845], [5.863, 4.303, 9.365], [1.189, 4.68, 7.836], [5.832, 3.13, 6.178], [1.328, 0.347, 11.814], [2.469, 7.542, 7.217], [9.342, 5.638, 5.288], [0.804, 6.686, 11.43], [2.934, 0.603, 11.728], [9.357, 4.074, 5.735], [6.7, 7.83, 8.201], [0.802, 9.751, 7.216], [1.039, 6.57, 9.828], [0.252, 5.694, 8.697], [4.373, 0.968, 5.637], [9.897, 6.681, 7.696], [2.63, 5.498, 5.754], [8.031, 6.538, 9.944], [3.447, 0.871, 8.639], [2.664, 4.298, 15.822], [0.535, 9.724, 9.688], [5.621, 2.837, 11.46], [9.818, 6.072, 11.863], [7.42, 2.819, 6.457], [1.883, 1.278, 8.455], [4.016, 4.346, 13.101], [0.444, 3.66, 5.647], [4.423, 2.023, 8.074], [1.805, 4.212, 6.379], [0.62, 0.262, 8.455], [6.794, 0.117, 12.346], [3.784, 10.035, 7.777], [9.432, 7.019, 6.156], [6.34, 7.835, 6.624], [3.556, 9.968, 12.779], [9.787, 4.744, 9.612], [6.716, 7.414, 9.729], [4.172, 6.878, 12.446], [8.34, 2.939, 5.049], [7.462, 1.465, 7.391], [4.157, 0.453, 15.484], [3.578, 0.466, 10.227], [4.64, 2.874, 12.767], [8.824, 5.398, 10.736], [3.433, 5.534, 12.172], [3.541, 6.37, 6.802], [8.438, 3.956, 7.133], [7.713, 0.002, 9.658], [2.795, 9.296, 5.479], [6.707, 3.487, 10.502], [5.598, 9.187, 6.059], [9.262, 9.835, 11.648], [0.24, 7.899, 5.613], [0.327, 9.679, 11.285], [9.056, 3.11, 22.008], [6.681, 1.75, 16.655], [3.549, 6.683, 19.912], [9.622, 8.14, 15.763], [9.055, 10.112, 22.009], [5.217, 1.357, 22.506], [2.424, 1.295, 19.943], [2.552, 6.606, 23.601], [9.099, 1.359, 23.966], [11.584, 6.608, 22.207], [11.583, 3.108, 22.209], [8.979, 2.887, 19.857], [3.846, 4.856, 23.977], [2.552, 3.106, 23.601], [2.415, 8.38, 20.123], [10.756, 4.529, 16.725], [10.264, 1.317, 20.355], [9.099, 4.858, 23.964], [7.806, 3.105, 23.595], [4.978, 8.339, 20.378], [10.469, 4.857, 22.493], [3.398, 3.118, 19.929], [5.915, 4.858, 18.497], [8.88, 10.154, 19.836], [1.406, 1.356, 24.021], [2.368, 5.06, 20.115], [1.762, 3.243, 18.664], [6.66, 1.355, 24.026], [4.712, 2.99, 18.395], [2.188, 6.704, 18.08], [2.552, 10.105, 23.601], [1.405, 4.857, 24.023], [3.806, 6.61, 22.019], [7.45, 3.574, 18.71], [11.446, 5.114, 18.569], [9.966, 4.825, 20.136], [6.248, 1.246, 18.59], [11.582, 10.106, 22.21], [10.243, 10.054, 18.335], [5.01, 10.063, 18.397], [6.33, 10.106, 22.214], [7.806, 6.605, 23.594], [3.846, 1.36, 23.978], [6.659, 8.355, 24.026], [6.301, 8.356, 18.781], [10.469, 1.357, 22.494], [4.934, 1.329, 20.353], [3.804, 3.111, 22.018], [9.057, 6.61, 22.008], [8.931, 6.761, 19.939], [4.818, 6.74, 18.326], [3.847, 8.358, 23.975], [5.218, 8.356, 22.504], [10.267, 8.416, 20.351], [11.509, 8.458, 18.652], [6.659, 4.856, 24.026], [9.098, 8.358, 23.963], [9.717, 2.374, 18.095], [3.59, 10.145, 19.842], [11.53, 1.292, 18.321], [1.405, 8.355, 24.023], [6.33, 3.106, 22.214], [7.203, 8.641, 14.211], [7.806, 10.105, 23.596], [10.47, 8.356, 22.493], [2.262, 10.019, 18.165], [7.673, 1.348, 20.071], [7.753, 8.435, 20.192], [6.33, 6.605, 22.212], [5.217, 4.856, 22.505], [3.804, 10.112, 22.019], [4.904, 4.871, 20.322], [7.282, 6.288, 19.002], [8.36, 3.386, 16.613], [5.656, 4.793, 16.564], [1.563, 9.63, 15.114], [3.215, 9.7, 14.672], [5.474, 8.499, 12.708], [10.157, 6.809, 18.375], [5.42, 2.341, 14.027], [10.502, 5.545, 14.396], [6.591, 0.593, 14.71], [8.274, 5.879, 14.929], [4.064, 8.166, 14.978], [3.891, 6.188, 16.284], [4.493, 2.862, 16.096], [1.473, 1.953, 16.445], [7.46, 10.054, 18.346], [3.539, 4.956, 10.631], [8.007, 7.591, 15.448], [10.908, 3.487, 14.461], [6.928, 7.757, 16.864]]}, "run_times": ["melt and quench of 2 cells with the learned potential PET-MAD, 64 runs (164 atoms): 2,000 to 4,723 s each on 4 vCPUs (AMD EPYC, Intel Xeon).", "r²SCAN relaxation, 128 runs (164 atoms): 108 to 701 s each on 16 vCPUs (AMD EPYC, Intel Xeon).", "HSE06 single point, 4 runs (164 atoms): 412 to 460 s each on 16 vCPUs (AMD EPYC)."]}